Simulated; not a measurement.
{"formula": "Fe2SnI8", "space_group": "C2/m", "property": "relaxed structure and formation energy", "method": {"name": "r²SCAN+U+rVV10 (U = 2.5 eV on Fe)", "program": "our DFT code", "known_error": "On oxides and halides with a U in our tests, it missed measured formation enthalpies by 0.03 eV per atom and volumes by 2% on average. Its competing phases and elements may have used any of our builds. Put on one zero, their energies agreed within 0.13 meV per atom in nine of ten, but about one magnetic run in fifty ended in another state."}, "notes": ["A learned potential took the relaxation's first steps, and DFT finished it. No distortion of lower symmetry was looked for, except any that an order of spins or orbitals brings, so the crystal may be unstable against one.", "The values with spin–orbit coupling rest on a further run, with no atom moved and the spins started along c. All the others leave it out. In our tests on six compounds, our DFT code and VASP differed by 0.01 eV per atom on average in the coupling's effect on the formation energy.", "The hull is built from a list of measured and predicted phases of these elements, in the same method. Most of those were relaxed by a learned potential and then loosely by DFT, which in a few left the potential's cell as it was.", "The energies of the metals with a U, and of O₂, F₂ and Cl₂, each have a shift that is fitted to measured formation enthalpies.", "A label such as I1 counts that element's sites, in the structure's order.", "Our list of phases has no other structure of this formula, so none was compared.", "In our tests on five chlorides and bromides, the gap in r²SCAN with a U was up to 1.5 eV too narrow.", "r²SCAN+U+rVV10 can choose the wrong magnetic order, or give one to a crystal that really has none."], "values": {"formation_energy_eV_per_atom": -0.303, "energy_above_hull_meV_per_atom": 116, "band_gap_eV": 1.06, "gap_is_direct": false, "least_direct_gap_eV": 1.08, "density_g_per_cm3": 4.59, "volume_Å3_per_atom": 40.94, "magnetic_order": "antiferromagnetic", "kind_of_order_is_decided_in_this_method": true, "net_moment_μB_per_formula_unit": 0.0, "formation_energy_with_spin_orbit_eV_per_atom": -0.292, "band_gap_with_spin_orbit_eV": 1.01, "dimensions_of_bonding": 1, "is_polar": false, "nearest_neighbours_Å": {"Fe–I": 2.51, "Sn–I": 3.14}, "neighbours": {"Fe": "4 I (1 at 2.51, 1 at 2.57 and 2 at 2.59 Å) [FeI₄ tetrahedron, angles 104 to 112°]", "Sn": "6 I at 3.14 Å [SnI₆ octahedron, angles 82 to 98°]", "I1": "1 Fe at 2.57 Å and 1 Sn at 3.14 Å (Fe–I–Sn 121°)", "I2": "1 Fe at 2.51 Å", "I3": "1 Fe at 2.59 Å and 1 Sn at 3.14 Å (Fe–I–Sn 86°)"}, "shortest_distances_of_other_pairs_Å": {"Fe–Sn": 3.91}, "lowest_mixture_of_other_formulas": [{"formula": "FeI2", "space_group": "C2/m", "share_of_atoms": 0.545, "formation_energy_eV_per_atom": -0.431, "structure_is_from": "the Materials Project"}, {"formula": "SnI4", "space_group": "Pa-3", "share_of_atoms": 0.455, "formation_energy_eV_per_atom": -0.404, "structure_is_from": "the Materials Project"}], "energy_above_that_mixture_meV_per_atom": 116}, "structure": {"cell": {"a": 14.996, "b": 8.537, "c": 7.058, "beta": 94.57}, "sites": [["Fe", "4i", 0.1782, 0, 0.6246], ["Sn", "2a", 0, 0, 0], ["I", "4i", 0.1799, 0, 0.2609], ["I", "4i", 0.3387, 0, 0.7569], ["I", "8j", 0.0912, 0.2398, 0.7398]], "relaxed_in": "r²SCAN+U+rVV10 (U = 2.5 eV on Fe)", "before_relaxation": {"source": "a calculated one, made by putting other elements into a structure from the Materials Project or the Crystallography Open Database and relaxing it with the learned potential PET-OMat", "space_group": "C2/m", "cell": {"a": 15.087, "b": 9.892, "c": 7.192, "beta": 93.73}, "sites": [["Fe", "4i", 0.1816, 0, 0.625], ["Sn", "2a", 0, 0, 0], ["I", "4i", 0.1783, 0, 0.2668], ["I", "4i", 0.3415, 0, 0.7401], ["I", "8j", 0.0977, 0.2065, 0.747]]}}, "notes_on_the_results": {"notes": ["Through its 4 I, Fe shares an edge with 1 Sn, and a corner with 1 Sn. Through its 6 I, Sn shares edges with 2 Fe, and corners with 2 Fe.", "The strongest bonds, judged by their lengths, form chains, and the shortest contact between those is I–I at 4.09 Å.", "The formation energy is relative to Fe's fitted energy, grey Sn and solid I₂.", "Occupations of the d shells' natural orbitals, out of 1 for each spin, with U = 2.5 eV on Fe: Fe, majority 1.00 × 5 and minority 0.34, 0.30, 0.28, 0.14, 0.12.", "The band gap is indirect, from a point near k = (0.73, 0.01, −0.1) to Γ. The least direct gap lies at a point near k = (0.73, 0.01, −0.12). Here k is in the reciprocal axes of the conventional cell."]}, "run_times": {"relaxation_and_ground_state": ["Our DFT code, r²SCAN+U+rVV10 single point, 6 runs (11 atoms): from 9 s (30 k-points, light settings) to 16 s (30 k-points, spin-polarised, light settings) on 4 vCPUs (AMD EPYC), summing to 75 s.", "Our DFT code, r²SCAN+U+rVV10 single point, 19 runs (spin-polarised): from 7 s (22 atoms, 15 k-points, light settings) to 29 s (22 atoms, 24 k-points, light settings) on 16 vCPUs, summing to 5.3 min.", "Our DFT code, r²SCAN+U+rVV10 relaxation, 4 runs (11 atoms, spin-polarised): from 22 s (90 k-points, 2 steps) to 66 s (90 k-points, 5 steps) on 16 vCPUs (Intel Xeon), summing to 2.3 min.", "Our DFT code, r²SCAN+U+rVV10 single point with band energies, 5 runs (11 atoms, spin-polarised): from 22 s (18 k-points, bands at 14 k-points) to 90 s (90 k-points, bands at 66 k-points) on 16 vCPUs (Intel Xeon), summing to 4.4 min.", "Our DFT code, r²SCAN+U+rVV10+SOC single point with band energies (11 atoms, 18 k-points, bands at 14 k-points): 22 s on 16 vCPUs (AMD EPYC).", "Together these used 3.4 vCPU-hours."]}}